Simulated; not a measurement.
{"formula": "Fe2CuAl", "space_group": "I4/mmm", "property": "orbital make-up of the electronic states", "method": {"name": "r²SCAN, with Löwdin's projections of the states", "program": "our DFT code", "known_error": "In our tests on 61 crystals, our DFT code and VASP agreed within 0.05 eV on a centre and 1 point on a share nine times in ten, but another choice of orbitals often changes a share by 10 to 60% of itself, and typically moves a centre by 0.1 eV, or by 0.3 for an early metal's d and 0.7 for a metal's p."}, "notes": ["Our DFT code projects the states on free atoms' orbitals, made orthogonal by Löwdin's method, and our own script averages over energy, so counts and shares are approximate.", "A shell's centre is the mean energy of the middle 80% of its filled states, over all its element's atoms, and its marks are the means around their 10% and 90% points. Its count includes its share of the bonds, so a formally empty shell has one too.", "Energies are from the Fermi level, and states are counted down to −12 eV, or −17 for Al 3p. A shell may have gaps between its marks, so its centre is a mean and needn't be a level. Weight in a distant band can pull a mark far out, and the centre too.", "Densities of states are of both spins, and are converged to about 5%, except beside narrow peaks and in dips. Those at the Fermi level are averaged over about 0.1 eV, so beside a steep edge they take in its tail.", "The rest of the states lies in shells that aren't named, such as most elements' outer s, or in no orbital, as between the atoms. Most metals' empty p shells aren't projected on, so their neighbours' counts and shares take in part of that weight.", "The remaining notes are on the crystal's structure and ground state.", "r²SCAN puts the magnetic metals Cr, Fe and Co too low in energy beside many of their compounds, so one that has been made can seem unstable, most of all where that element is among its competing phases.", "r²SCAN can give a metal moments that are too large, or that the real one lacks, and can choose the wrong order."], "structure": {"cell": {"a": 3.533, "c": 7.791}, "sites": [["Fe", "4d", 0, 0.5, 0.25], ["Cu", "2a", 0, 0, 0], ["Al", "2b", 0, 0, 0.5]], "relaxed_in": "r²SCAN", "starting_structure": "a calculated one from the Alexandria database"}, "values": {"filled_shells": {"Fe 3d": {"electrons_per_atom": 6.8, "centre_eV": -2.69, "lower_mark_eV": -4.7, "upper_mark_eV": -0.9}, "Cu 3d": {"electrons_per_atom": 9.7, "centre_eV": -3.73, "lower_mark_eV": -4.8, "upper_mark_eV": -2.3}, "Al 3p": {"electrons_per_atom": 2.7, "centre_eV": -3.92, "lower_mark_eV": -7.2, "upper_mark_eV": -0.9}}, "states_at_the_fermi_level_per_eV_per_atom": 0.34, "mean_states_per_eV_per_atom_in_ranges_from_the_fermi_level": {"−1.5 to 0 eV": 0.69, "−0.3 to 0 eV": 0.38, "0 to 0.3 eV": 0.34, "0 to 1.5 eV": 0.56}, "shares_at_the_fermi_level_percent": {"Fe 3d": 63, "Al 3p": 15, "Cu 3d": 6, "the rest": 16}, "states_at_the_fermi_level_per_eV_per_atom_of_its_element": {"Fe 3d": 0.43, "Cu 3d": 0.078, "Al 3p": 0.21}}, "ground_state": {"method": "r²SCAN", "program": "our DFT code", "energy_above_hull_meV_per_atom": 49, "magnetic_order": "ferromagnetic"}, "notes_on_the_results": {"notes": ["Within 1.5 eV of the Fermi level the density of states, per eV and atom and averaged over about 0.1 eV, is highest (0.94) at the lower end of that range. Within 1.5 eV of the Fermi level it is lowest (0.34) at +0.05 eV."]}, "run_times": {"this_property": ["Our DFT code, r²SCAN single point with density of states (4 atoms, 11×11×11 k-mesh, 20×20×20 k-mesh for the density of states, spin-polarised): 18 s on 16 vCPUs (AMD EPYC)."]}}